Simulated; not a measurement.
{"formula": "Tl2MnSnTe4", "space_group": "I-42m", "property": "magnetic ordering temperature, exchange couplings and magnons", "method": {"name": "r²SCAN+rVV10 fit to collinear orders' energies, with a classical Monte Carlo", "program": "The DFT code and UppASD 6.0.2", "known_error": "On insulators in our tests, it came within a quarter of the measured ordering temperature for 8 of 17, and was mostly too high."}, "notes": ["These values belong to the calculated collinear order, which may well not be the real one, and another order would have others.", "The couplings are from the energies of collinear orders, with the relaxed crystal held. 12 runs were made, in cells of up to 32 atoms. The k-meshes have 18 to 48 points.", "The Curie–Weiss temperature is much rougher than an ordering temperature, and can have the wrong sign where couplings compete.", "A coupling's neighbours are the number of such pairs that an atom of its first site has, on average.", "With the same couplings, quantum spins S would have mean-field and Curie–Weiss temperatures (S + 1)/S times as large as these classical ones.", "For Cr, Mn, Fe and Ni, r²SCAN's couplings are about 1.2 to 2.2 times too strong (judging by Alaei et al., arXiv:2504.15764). Classical spins order too low, which partly hides that in the temperature.", "The values leave out spin–orbit coupling.", "The remaining notes are on the crystal's structure and ground state.", "Without a U, the gap in r²SCAN+rVV10 of a compound with moments on an open d shell can be several times too narrow.", "With spin–orbit coupling a gap in r²SCAN+rVV10 is usually too narrow, so it needn't be nearer the real one than the gap without.", "r²SCAN+rVV10 can choose the wrong magnetic order, or give one to a crystal that really has none."], "caution": "Some of these results are doubtful; see the notes after them.", "values": {"neel_temperature_K": null, "mean_field_temperature_K": null, "curie_weiss_temperature_K": -97, "model_keeps_the_order": null, "magnon_bandwidth_meV": null, "mean_spins_with_what_they_induce_μB": {"Mn": 5.0}, "chief_couplings": [{"pair": "Mn–Mn", "distance_Å": 6.98, "neighbours": 8, "spins": "opposed", "J_meV": -2.18}, {"pair": "Mn–Mn", "distance_Å": 7.07, "neighbours": 2, "spins": "parallel", "J_meV": -3.01}, {"pair": "Mn–Mn", "distance_Å": 8.52, "neighbours": 4, "spins": "parallel", "J_meV": -0.43}]}, "structure": {"cell": {"a": 8.52, "c": 7.067}, "sites": [["Tl", "4c", 0, 0.5, 0], ["Mn", "2a", 0, 0, 0], ["Sn", "2b", 0, 0, 0.5], ["Te", "8i", 0.1774, 0.1774, 0.2491]], "relaxed_in": "r²SCAN+rVV10", "starting_structure": "a measured one from the Crystallography Open Database"}, "ground_state": {"method": "r²SCAN+rVV10", "program": "dft", "energy_above_hull_meV_per_atom": 0, "magnetic_order": "antiferromagnetic"}, "notes_on_the_results": {"notes": ["They are fitted to E = −Σ J e·e over pairs of unit vectors, so a positive J favours parallel spins. There are 3 couplings, out to 8.5 Å, which take in those of longer bonds. The fit misses the energies by 0.34 meV per spin, where those energies span 17 meV per spin. So large a misfit could hide weak couplings that matter, so the results are rough.", "All of one atom's couplings add up to: Mn +9.74 meV. In such a sum each counts as positive where it favours this order. In the model, parallel spins lie 17 meV per spin above this order, with the structure held.", "Cooled in UppASD, the model ends in a spiral or canted state, 0.45 meV per spin below this order. That gain is 8.4% of the cooled state's energy. In that state the Mn–Mn pairs at 6.98 Å that are opposed in this order have a mean cosine of −0.71, and the Mn–Mn pairs at 7.07 Å that are parallel in this order have a mean cosine of 0.00. The gain is under twice what the fit misses its own energies by, so it doesn't show which state is really lower.", "In a classical Monte Carlo (UppASD) the cooled state orders at 22 K, against 41 K in mean field. Since that state isn't the collinear order that was calculated, neither of its temperatures is given as a value."]}, "run_times": {"this_property": ["r²SCAN+rVV10 single point, 2 runs (16 atoms, 36 k-points, spin-polarised): 29 to 45 s each on 4 vCPUs (AMD EPYC).", "r²SCAN+rVV10 single point, 10 runs (spin-polarised): from 11 s (16 atoms, 48 k-points) to 26 s (32 atoms, 24 k-points) on 16 vCPUs (AMD EPYC), summing to 3.4 min.", "UppASD, classical Heisenberg Monte Carlo temperature scan with the model's ground state (2 spins and 14 couplings per cell, supercells of some thousands of spins): 23 s on 16 vCPUs (AMD EPYC).", "Together these used 66 vCPU-minutes."]}}